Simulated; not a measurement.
{"formula": "Ca3SnO", "space_group": "Pm-3m", "property": "point defect", "of": {"defect": "interstitial Sn"}, "method": {"name": "HSE06 supercell at one k-point, with the atoms held where r²SCAN left them after a search in PBEsol, and corrected for its size", "program": "VASP 6.6.1, with our DFT code for the band gap and the permittivities, our DFT code for the step to the valence-band top, our DFT code for the search for higher spins, and pydefect 0.10.1 for the correction", "known_error": "This sort of defect wasn't checked systematically, but donors' levels deeper than 0.1 eV were 0.3 eV from measured ones on average, and anion vacancies' 0.5 eV. Any check of this hybrid's levels against measurement, here or in the notes, used r²SCAN's step from the supercell's highest filled level to the valence-band top. None was repeated with the hybrid's own step, which is used here. That step is calculated in our DFT code, and is taken to be the same in VASP."}, "notes": ["Charges from +4 to −2 were calculated, in a supercell of 50 atoms whose images lie 10.8 Å apart. There, at one mean-value k-point, away from Γ, VASP relaxed 41 defect structures with PBEsol, and then, with r²SCAN, the best at each charge that the defect held. A relaxation stops, often at its first step in the second functional, once it is predicted to gain under 4 meV more in the first or 8 meV in the second, and that gain is counted. One that runs out of steps may have up to 50 meV left. The size correction (after Kumagai and Oba) uses a static permittivity of 26, from our DFT code's perturbation theory with r²SCAN. That functional gives this crystal a direct gap of only 0.14 eV, so the permittivity is a rough one, from a coarse k-mesh that avoids the points of high symmetry.", "The values leave out spin–orbit coupling.", "The remaining notes are on the crystal's structure and ground state.", "With spin–orbit coupling a gap in r²SCAN is usually too narrow, so it needn't be nearer the real one than the gap without."], "caution": "Some of these results are doubtful; see the notes after them.", "values": {"host_band_gap_eV": 0.37, "stable_charges": [0, -1, -2], "transition_levels": [{"charges": "0/-1", "above_valence_band_eV": 0.07, "below_conduction_band_eV": 0.3}, {"charges": "-1/-2", "above_valence_band_eV": 0.26, "below_conduction_band_eV": 0.1}]}, "structure": {"cell": {"a": 4.817}, "sites": [["Ca", "3c", 0, 0.5, 0.5], ["Sn", "1a", 0, 0, 0], ["O", "1b", 0.5, 0.5, 0.5]], "relaxed_in": "r²SCAN", "starting_structure": "a measured one from the Crystallography Open Database"}, "ground_state": {"method": "r²SCAN", "program": "our DFT code", "energy_above_hull_meV_per_atom": 0, "magnetic_order": "none"}, "notes_on_the_results": {"notes": ["VASP then ran HSE06 on four of the defect's structures and on the perfect cell, with the atoms held. Those are the states that were stable in r²SCAN or might become so, and the hybrid hasn't tested any other charge. The valence-band top is the perfect cell's highest level, moved by HSE06's own step from its k-point to the true top, and the gap of 0.4 eV is HSE06's by our DFT code. The step from the perfect cell's highest filled level to the valence-band top is 0.69 eV, by two HSE06 runs in our DFT code on r²SCAN's structures: the perfect supercell at its one k-point, and the crystal's own cell on a k-mesh. Having only one k-point shifts that level, usually downwards through the exact exchange, and counting the step from it cancels that error.", "As the Fermi level rises through the gap, the defect's charge goes from 0 to −1, then −2. (0/−1) lies 0.07 eV above the valence-band top and 0.30 eV below the conduction-band bottom. (−1/−2) lies 0.26 eV above the valence-band top and 0.10 eV below the conduction-band bottom. No positive state was found to be stable in the gap (though the crossing (+1/0) lies only 0.31 eV inside the valence band).", "Counting from the valence-band top, the study from r²SCAN's energies, in the same gap, has (0/−1) at 0.06 eV; (−1/−2) at 0.26 eV. Not all of that study's levels are settled.", "At a charge of 0, it has 1 Sn at 2.64 Å and 5 Ca at 2.86 to 3.21 Å, and one Sn atom has moved 1.3 Å away from it. At a charge of −1, with one unpaired electron and 63% of the atoms' spin on four Sn, it has 1 Sn at 2.67 Å and 6 Ca at 2.88 to 3.26 Å, and one Sn atom has moved 1.3 Å away from it. At a charge of −2, it has 1 Sn at 2.67 Å and 4 Ca at 2.90 Å, and one Sn atom has moved 1.3 Å away from it.", "Where a closed shell's last filled and first empty orbitals lay close in energy and were at least partly localised, our DFT code relaxed it in r²SCAN both without spin and as a triplet. For the charge of 0, where they lay 0.45 eV apart, the triplet lies 0.19 eV higher than the closed shell. Our DFT code then ran HSE06 on both spins, each held at its own structure in r²SCAN. In HSE06 the triplet at 0 is 0.25 eV higher than the closed shell. No state with opposed spins and no net moment was sought.", "That near the conduction-band bottom, and at so high a charge, (−1/−2) may not lie in the gap at all, given the error of the correction for the cell's size.", "Each charge's spin was chosen in PBEsol, unless a triplet was run as above, and at a k-point that splits degenerate levels, so a higher one may be the true one. Only its likeliest places were calculated, so a lower one may have been missed. Only the nearest neighbours are listed, so longer bonds may be left out.", "The charge −1 is stable by only 0.10 eV, which is within this method's error, so it may not be stable at all.", "The remaining notes are on the crystal's structure and ground state.", "In r²SCAN, a gap as narrow as this crystal's is often half the real one, or less."]}, "run_times": {"this_property": ["Our DFT code, HSE06 single point (5 atoms, 128 k-points): 9 s on 16 vCPUs (AMD EPYC).", "Our DFT code, HSE06 single point with band energies, 4 runs (5 atoms, 128 k-points, bands at 2 k-points): 16 to 19 s each on 16 vCPUs (AMD EPYC), summing to 69 s.", "Our DFT code, r²SCAN single point with band energies (5 atoms, 256 k-points, bands at 4 k-points): 5 s on 4 vCPUs (AMD EPYC).", "Our DFT code, r²SCAN DFPT permittivity and Born charges with their ground state (5 atoms, 5×5×5 k-mesh): 31 s on 4 vCPUs (AMD EPYC).", "Our DFT code, r²SCAN DFPT Γ-point phonons with their ground state (5 atoms, 5×5×5 k-mesh): 1.7 min on 4 vCPUs (AMD EPYC).", "pydefect, finite-size charge corrections, 44 runs: 2 to 3 s each on 4 vCPUs, summing to 98 s.", "Our DFT code, r²SCAN relaxation of a supercell's atoms, to compare its spins, 2 runs (51 atoms, 1 k-point): 1.7 min (2 steps) and 5.5 min (spin-polarised, 3 steps) on 4 vCPUs (Intel Xeon).", "Our DFT code, HSE06 single point of a supercell, to compare its spins, 2 runs (51 atoms, 1 k-point): 4.6 min and 9.2 min (spin-polarised) on 4 vCPUs (Intel Xeon).", "Our DFT code, HSE06 single point of the perfect supercell for the step to the valence-band top (50 atoms, 1 k-point): 22 s on 16 vCPUs (Intel Xeon).", "Our DFT code, HSE06 single point with band edges for the step to the valence-band top (5 atoms, 125 k-points): 9 s on 16 vCPUs (Intel Xeon).", "Its runs, timed or not, include those on the perfect crystal, and the semilocal search for the defect's structures."]}}